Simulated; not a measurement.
{"formula": "TaFe2Ni", "space_group": "P4/mmm", "property": "orbital make-up of the electronic states", "method": {"name": "r²SCAN, with Löwdin's projections of the states", "program": "our DFT code", "known_error": "In our tests on 61 crystals, our DFT code and VASP agreed within 0.05 eV on a centre and 1 point on a share nine times in ten, but another choice of orbitals often changes a share by 10 to 60% of itself, and typically moves a centre by 0.1 eV, or by 0.3 for an early metal's d and 0.7 for a metal's p."}, "notes": ["Our DFT code projects the states on free atoms' orbitals, made orthogonal by Löwdin's method, and our own script averages over energy, so counts and shares are approximate.", "A shell's centre is the mean energy of the middle 80% of its filled states, over all its element's atoms, and its marks are the means around their 10% and 90% points. Its count includes its share of the bonds, so a formally empty shell has one too.", "Energies are from the Fermi level, and states are counted down to −12 eV, or −17 for Ta 5d. A shell may have gaps between its marks, so its centre is a mean and needn't be a level. Weight in a distant band can pull a mark far out, and the centre too.", "Densities of states are of both spins, and are converged to about 5%, except beside narrow peaks and in dips. Those at the Fermi level are averaged over about 0.1 eV, so beside a steep edge they take in its tail.", "The rest of the states lies in shells that aren't named, such as most elements' outer s, or in no orbital, as between the atoms. Most metals' empty p shells aren't projected on, so their neighbours' counts and shares take in part of that weight.", "These states are calculated without spin–orbit coupling, which would split Ta 5d.", "The remaining notes are on the crystal's structure and ground state.", "r²SCAN puts the magnetic metals Cr, Fe and Co too low in energy beside many of their compounds, so one that has been made can seem unstable, most of all where that element is among its competing phases.", "r²SCAN can give a metal moments that are too large, or that the real one lacks, and can choose the wrong order."], "values": {"filled_shells": {"Ta 5d": {"electrons_per_atom": 4.1, "centre_eV": -3.28, "lower_mark_eV": -5.2, "upper_mark_eV": -1.0}, "Fe 3d": {"electrons_per_atom": 6.8, "centre_eV": -2.4, "lower_mark_eV": -4.4, "upper_mark_eV": -0.7}, "Ni 3d": {"electrons_per_atom": 8.8, "centre_eV": -2.41, "lower_mark_eV": -4.1, "upper_mark_eV": -1.0}}, "states_at_the_fermi_level_per_eV_per_atom": 0.47, "mean_states_per_eV_per_atom_in_ranges_from_the_fermi_level": {"−1.5 to 0 eV": 1.13, "−0.3 to 0 eV": 0.55, "0 to 0.3 eV": 0.42, "0 to 1.5 eV": 0.89}, "shares_at_the_fermi_level_percent": {"Fe 3d": 63, "Ni 3d": 16, "Ta 5d": 14, "the rest": 7}, "states_at_the_fermi_level_per_eV_per_atom_of_its_element": {"Ta 5d": 0.27, "Fe 3d": 0.6, "Ni 3d": 0.31}}, "structure": {"cell": {"a": 3.647, "c": 3.743}, "sites": [["Ta", "1a", 0, 0, 0], ["Fe", "2e", 0, 0.5, 0.5], ["Ni", "1c", 0.5, 0.5, 0]], "relaxed_in": "r²SCAN", "starting_structure": "a calculated one from the Alexandria database"}, "ground_state": {"method": "r²SCAN", "program": "our DFT code", "energy_above_hull_meV_per_atom": 122, "magnetic_order": "ferromagnetic"}, "notes_on_the_results": {"notes": ["Within 1.5 eV of the Fermi level the density of states, per eV and atom and averaged over about 0.1 eV, is highest (1.71) at −1.40 eV. Within 1.5 eV of the Fermi level it is lowest (0.35) at +0.35 eV."]}, "run_times": {"this_property": ["Our DFT code, r²SCAN single point with density of states (4 atoms, 10×10×10 k-mesh, 18×18×18 k-mesh for the density of states, spin-polarised): 78 s on 4 vCPUs (AMD EPYC)."]}}